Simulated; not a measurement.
{"formula": "K2ZrV2O8", "space_group": "P-3", "property": "spin–orbit splittings at the band edges", "method": {"name": "r²SCAN with spin–orbit coupling", "program": "dft", "known_error": "In our tests on 11 semiconductors with no atom heavier than tellurium, r²SCAN's split-off energies were typically 5% under the measured ones (in Carrier and Wei, arXiv:cond-mat/0403409), while its gaps are usually too narrow, and its spin splittings have had only one test against measurement (Sakano et al., arXiv:1205.3005)."}, "notes": ["The bands, and so the gap, were made self-consistent with spin–orbit coupling, with no atom moved.", "The crystal has an inversion, which with time reversal keeps every level twofold, so no band's spins are split.", "Coordinates of k are in the reciprocal axes of the conventional cell.", "The remaining notes are on the crystal's structure and ground state.", "In a chromate or an alkali metal's vanadate, the gap in r²SCAN can be too wide, as four were by 15 to 23% in our tests."], "values": {"r²SCAN_gap_without_the_coupling_eV": 3.86, "r²SCAN_gap_with_the_coupling_eV": 3.85, "valence_top_at": "near k = (0.39, 0.14, 0.06)", "conduction_bottom_at": "Γ", "valence_spin_splitting_meV": 0, "valence_spin_splitting_coefficient_α_eV_Å": 0, "conduction_spin_splitting_meV": 0, "conduction_spin_splitting_coefficient_α_eV_Å": 0}, "structure": {"cell": {"a": 5.43, "c": 9.097}, "sites": [["K", "2d", "1/3", "2/3", 0.3366], ["Zr", "1a", 0, 0, 0], ["V", "2d", "1/3", "2/3", 0.8091], ["O", "2d", "1/3", "2/3", 0.6272], ["O", "6g", 0.061, 0.3395, 0.8661]], "relaxed_in": "r²SCAN", "starting_structure": "a calculated one, made by putting other elements into a structure from the Materials Project or the Crystallography Open Database and relaxing it with the learned potential PET-OMat"}, "ground_state": {"method": "r²SCAN", "program": "dft", "energy_above_hull_meV_per_atom": 13, "magnetic_order": "none"}, "notes_on_the_results": {"notes": ["Without the coupling, neither edge is a threefold level that lies clear of the other bands, so no split-off energy is given."]}, "run_times": {"this_property": ["r²SCAN+SOC single point with band energies (13 atoms, 48 k-points, with a search for the band edges over many further k-points): 7 s on 16 vCPUs (AMD EPYC)."]}}